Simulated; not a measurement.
{"formula": "RbBaAlTe3", "space_group": "Cmcm", "property": "electric field gradients and quadrupole couplings", "method": {"name": "r²SCAN+rVV10", "program": "dft", "known_error": "In our tests on 74 crystals, 83 quadrupole couplings of various elements lay typically 10% from the measured ones, and within 25% four times in five, though small ones can be far off."}, "notes": ["The gradients are for atoms at rest. Vzz is the tensor's principal value of largest size. A coupling is the size of eQVzz/h, for the isotope's tabulated quadrupole moment Q (Stone, IAEA, INDC(NDS)-0833, 2021). A site's number counts its element's sites in the structure's order.", "Spin–orbit coupling is left out, which can move the gradients at and beside Te. In our tests it moved some heavy elements' by next to nothing, and Bi's in Bi₂Se₃ by over half.", "The remaining notes are on the crystal's structure and ground state.", "The gap in r²SCAN+rVV10 is typically 20 to 30% too narrow, by our tests."], "caution": "Some of these results are doubtful; see the notes after them.", "values": {"sites": {"Rb": {"Vzz_1e21_V_per_m2": -1.08, "asymmetry": 0.52, "isotope": "87Rb", "quadrupole_coupling_size_MHz": 3.5, "highest_NQR_line_MHz": 1.83}, "Ba": {"Vzz_1e21_V_per_m2": -6.27, "asymmetry": 0.97, "isotope": "137Ba", "quadrupole_coupling_size_MHz": 35.8, "highest_NQR_line_MHz": 20.5}, "Al": {"Vzz_1e21_V_per_m2": -2.92, "asymmetry": 0.37, "Vzz_axis": "along c", "isotope": "27Al", "quadrupole_coupling_size_MHz": 10.4, "highest_NQR_line_MHz": 3.03}, "Te1": {"Vzz_1e21_V_per_m2": 30.9, "asymmetry": 0.77}, "Te2": {"Vzz_1e21_V_per_m2": 34.1, "asymmetry": 0.28}}}, "structure": {"cell": {"a": 4.592, "b": 15.695, "c": 13.455}, "sites": [["Rb", "4c", 0, 0.2648, 0.25], ["Ba", "4a", 0, 0, 0], ["Al", "4c", 0, 0.5558, 0.25], ["Te", "4c", 0, 0.9505, 0.25], ["Te", "8f", 0, 0.3552, 0.589]], "relaxed_in": "r²SCAN+rVV10", "starting_structure": "a calculated one from the Open Quantum Materials Database"}, "ground_state": {"method": "r²SCAN+rVV10", "program": "dft", "energy_above_hull_meV_per_atom": 76, "magnetic_order": "none"}, "notes_on_the_results": {"notes": ["By Löwdin's projections, Al's p orbital along the axis of Vzz holds 0.67 electrons, and the two across it 0.59 each on average. These counts move charge from anions to cations, so they compare only between sites with like neighbours, and to about 0.03 electron. In our tests an imbalance of under 0.2 electron followed the gradient poorly.", "Where the asymmetry is near 1, Vzz's sign and axis say little."]}, "run_times": {"this_property": ["r²SCAN+rVV10 single point with electric field gradients (12 atoms, 96 k-points): 42 s on 4 vCPUs (Intel Xeon).", "r²SCAN+rVV10 single point (12 atoms, 96 k-points): 60 s on 4 vCPUs (Intel Xeon).", "Together these used 6.8 vCPU-minutes."]}}